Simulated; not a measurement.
{"material": "amorphous Si₈₄Ca₉B₇ oxide", "family": "silicate glasses and oxynitrides", "design": {"base": "Si", "second": "Ca", "second_percent": 9, "third": "B", "third_percent": 7, "fourth": null, "fourth_percent": 0, "nitrogen": 0}, "nominal_atomic_percent": {"B": 2.43, "Ca": 3.13, "O": 65.22, "Si": 29.22}, "method": "One cell of this glass, which learned potentials quenched from the melt and DFT then relaxed. One cell's values scatter about the glass's. Springs kept the hot anions from pairing. So fast a quench leaves more disorder than a real glass has, and the composition may really crystallise or unmix. VASP then calculated the cells in r²SCAN+rVV10 at one k-point, without spin. A cell counts as relaxed if no force is over 0.15 eV/Å. A learned potential proposes how the ions follow a strain or a field, and directions in which it slides are pinned. That can leave one cell's modulus a fifth too high. The moduli are Voigt's averages, an upper bound. Neighbours are counted within 1.32 times the cation's usual distance to its three nearest anions, and their means are over the cations. The mean bond length averages each kind of bond's median. The formation energy is from the elements' crystals and molecules, whose runs had their own cutoff and k-meshes, with no correction. The electrons' responses are plain r²SCAN's. The spectrum is of independent electrons on a finer mesh, with the empty bands raised by HSE06's shift. Tauc's line is fitted where α is 30,000 to 200,000 per cm, and no gap is given where it ends well below the cells' lowest transitions. The index is at 633 nm, from ε∞ in a finite field, with that spectrum's dispersion.", "check_against_measurements": {"summary": "Against measurements on dense films and bulk glasses of oxides and oxynitrides, this method's mean error, and its root-mean-square error in a change, were: density 1% low and 5% (45 cases); Young's modulus 18% low and 21% (29 cases); index 1% high and 3% (34 cases); dielectric constant κ 3% low and 37% (76 cases); Tauc gap 13% low and 23% (31 cases, and 1 with no value). Over amorphous materials of all sorts, they were 1% high and 2% for 50 bond lengths, and 1% high and 13% for 53 coordination numbers. No formation energy or thermal conductivity was compared.", "properties": {"density": {"bar": "met", "least_change_taken_as_resolved": "12%"}, "Young's modulus": {"bar": "missed, with an error in a change of 21% (23% among films), against a bar of 11% and 64% for predicting no change", "least_change_taken_as_resolved": "26%"}, "refractive index": {"bar": "missed, with an error in a change of 4.1% among films, against a bar of 3.5% and 19% for predicting no change", "least_change_taken_as_resolved": "7%"}, "dielectric constant κ": {"bar": "missed, with an error in a change of 37% (45% among films), against a bar of 15% and 90% for predicting no change", "least_change_taken_as_resolved": "57%"}, "Tauc gap": {"bar": "missed, with an error in a change of 23%, against a bar of 9% and 39% for predicting no change", "least_change_taken_as_resolved": "26%"}, "mean bond length": {"bar": "missed, with an error in a change of 2.7% among films, against a bar of 2% and 22% for predicting no change", "least_change_taken_as_resolved": "4%"}, "mean coordination number": {"bar": "missed, with an error in a change of 13% (15% among films), against a bar of 10% and 69% for predicting no change", "least_change_taken_as_resolved": "17%"}}}, "atoms_in_the_cell": {"B": 2, "Ca": 3, "O": 64, "Si": 29}, "density_g_per_cm3": 2.295, "youngs_modulus_gpa": 58.485, "mean_coordination": 4.029, "mean_bond_length_angstrom": 1.686, "formation_energy_ev_per_atom": -2.978, "static_dielectric_constant": 4.482, "refractive_index": 1.49, "tauc_gap_ev": 7.38, "bulk_modulus_gpa": 30.772, "shear_modulus_gpa": 24.714, "electronic_dielectric_constant": 2.196, "hse06_gap_between_levels_at_gamma_ev": 6.146, "failures": [], "structure_from_the_learned_potential": {"cubic_cell_side_angstrom": 11.312, "positions_angstrom": {"B": [[9.445, 2.067, 10.415], [10.469, 4.881, 7.677]], "Ca": [[8.458, 6.216, 3.115], [9.696, 8.872, 0.886], [7.539, 4.146, 6.245]], "O": [[7.499, 0.175, 4.786], [3.068, 2.841, 5.376], [3.622, 6.226, 0.124], [7.117, 10.19, 1.057], [2.745, 6.605, 7.49], [0.593, 2.362, 7.771], [5.198, 10.384, 5.569], [3.497, 9.989, 3.614], [2.985, 4.028, 7.702], [10.369, 7.11, 2.183], [9.475, 2.59, 0.375], [9.718, 1.465, 3.938], [9.487, 1.062, 7.563], [2.134, 3.875, 0.174], [7.378, 3.213, 8.239], [6.327, 9.417, 3.418], [9.73, 7.63, 5.505], [1.048, 7.504, 5.793], [1.885, 1.621, 9.901], [10.086, 2.792, 9.458], [2.51, 10.53, 5.945], [1.183, 5.862, 3.241], [6.34, 1.207, 0.118], [5.919, 5.85, 1.317], [6.932, 0.633, 8.15], [7.55, 1.151, 2.426], [10.611, 4.528, 1.988], [11.225, 10.405, 0.626], [11.231, 9.795, 5.881], [9.556, 5.588, 8.417], [7.468, 5.663, 10.328], [3.043, 1.427, 7.569], [3.041, 3.987, 3.097], [8.072, 4.561, 1.321], [0.469, 5.178, 7.526], [2.494, 10.799, 1.424], [8.774, 10.029, 8.717], [0.905, 2.604, 3.766], [9.933, 5.197, 10.931], [5.164, 8.266, 1.313], [10.656, 8.272, 7.858], [1.874, 5.558, 9.614], [3.652, 8.246, 5.604], [5.246, 2.626, 6.879], [5.1, 2.114, 9.344], [0.468, 0.883, 5.529], [7.609, 2.879, 4.517], [0.434, 0.099, 3.0], [9.207, 7.657, 9.98], [1.152, 1.587, 0.997], [3.17, 1.31, 3.276], [7.498, 9.033, 5.633], [8.106, 7.671, 7.637], [9.93, 3.764, 7.015], [7.574, 6.29, 5.312], [1.021, 11.165, 7.939], [5.075, 0.096, 2.078], [5.853, 3.734, 11.226], [3.818, 1.994, 0.319], [3.735, 6.511, 2.694], [8.813, 0.897, 10.112], [1.055, 6.198, 0.688], [2.961, 5.796, 5.066], [7.798, 7.868, 1.857]], "Si": [[4.57, 6.754, 1.338], [3.614, 2.761, 6.872], [8.142, 7.611, 5.998], [6.799, 4.94, 0.332], [6.541, 0.36, 1.462], [1.656, 1.292, 8.364], [9.004, 5.998, 9.888], [5.248, 2.263, 10.927], [6.575, 8.881, 1.91], [2.739, 5.525, 3.495], [6.635, 10.13, 4.839], [0.919, 11.308, 1.43], [10.307, 2.415, 7.886], [3.728, 9.81, 5.191], [9.192, 8.48, 8.532], [8.456, 0.315, 8.613], [2.024, 5.278, 8.059], [9.585, 4.137, 0.81], [11.022, 8.256, 6.258], [0.148, 5.975, 2.014], [3.557, 11.216, 2.564], [2.606, 7.09, 5.967], [0.994, 10.904, 6.319], [11.306, 1.266, 4.023], [2.209, 5.452, 11.162], [2.526, 2.648, 3.874], [8.074, 1.482, 3.953], [2.238, 2.266, 0.027], [6.22, 2.148, 8.162]]}}, "structure_relaxed_by_dft": {"cubic_cell_side_angstrom": 11.274, "positions_angstrom": {"B": [[9.421, 2.054, 10.377], [10.439, 4.869, 7.623]], "Ca": [[8.424, 6.147, 3.138], [9.656, 8.829, 0.917], [7.432, 4.147, 6.223]], "O": [[7.467, 0.218, 4.774], [3.056, 2.833, 5.354], [3.603, 6.213, 0.115], [7.12, 10.144, 1.059], [2.751, 6.593, 7.481], [0.589, 2.365, 7.74], [5.182, 10.372, 5.564], [3.494, 9.946, 3.595], [2.987, 4.017, 7.693], [10.322, 7.083, 2.223], [9.472, 2.564, 0.38], [9.681, 1.48, 3.903], [9.452, 1.053, 7.518], [2.103, 3.871, 0.182], [7.359, 3.192, 8.213], [6.31, 9.407, 3.418], [9.699, 7.57, 5.488], [1.068, 7.483, 5.761], [1.867, 1.615, 9.874], [10.035, 2.793, 9.409], [2.486, 10.488, 5.914], [1.188, 5.836, 3.267], [6.322, 1.184, 0.085], [5.897, 5.828, 1.317], [6.9, 0.612, 8.118], [7.519, 1.166, 2.403], [10.581, 4.505, 2.011], [11.158, 10.38, 0.621], [11.167, 9.759, 5.846], [9.544, 5.566, 8.391], [7.453, 5.642, 10.297], [3.032, 1.415, 7.542], [3.057, 3.972, 3.071], [8.048, 4.527, 1.322], [0.475, 5.17, 7.454], [2.477, 10.759, 1.401], [8.757, 9.984, 8.682], [0.903, 2.606, 3.741], [9.918, 5.168, 10.907], [5.146, 8.254, 1.305], [10.642, 8.225, 7.829], [1.822, 5.542, 9.583], [3.669, 8.218, 5.588], [5.236, 2.617, 6.84], [5.067, 2.109, 9.298], [0.45, 0.894, 5.514], [7.586, 2.928, 4.466], [0.441, 0.088, 3.003], [9.196, 7.626, 9.961], [1.131, 1.588, 1.005], [3.164, 1.296, 3.259], [7.504, 9.033, 5.625], [8.083, 7.634, 7.619], [9.883, 3.757, 6.959], [7.514, 6.277, 5.296], [0.999, 11.123, 7.914], [5.061, 0.088, 2.045], [5.835, 3.712, 11.187], [3.798, 1.993, 0.323], [3.729, 6.501, 2.691], [8.788, 0.884, 10.073], [1.046, 6.196, 0.714], [2.99, 5.761, 5.066], [7.769, 7.815, 1.885]], "Si": [[4.553, 6.739, 1.328], [3.601, 2.753, 6.848], [8.109, 7.589, 5.981], [6.779, 4.918, 0.335], [6.53, 0.354, 1.438], [1.642, 1.286, 8.337], [8.993, 5.97, 9.859], [5.223, 2.249, 10.883], [6.559, 8.845, 1.919], [2.749, 5.503, 3.494], [6.622, 10.123, 4.836], [0.903, 11.268, 1.426], [10.261, 2.416, 7.838], [3.719, 9.78, 5.175], [9.179, 8.44, 8.509], [8.43, 0.303, 8.575], [2.011, 5.265, 8.031], [9.568, 4.11, 0.822], [10.994, 8.214, 6.225], [0.148, 5.957, 2.044], [3.547, 11.168, 2.539], [2.623, 7.063, 5.952], [0.97, 10.866, 6.292], [11.265, 1.273, 4.004], [2.181, 5.448, 11.126], [2.526, 2.641, 3.85], [8.041, 1.514, 3.924], [2.217, 2.267, 0.035], [6.198, 2.127, 8.128]]}}, "run_times": ["melt and quench on the learned potential PET-MAD-S 1.6 (with VASP's single points, to correct its pressure), 6 runs (98 to 101 atoms): 6,092 to 7,517 s each on 4 vCPUs (AMD EPYC).", "r²SCAN+rVV10 relaxation in VASP, 6 runs (98 to 101 atoms): 353 to 697 s each on 16 vCPUs (AMD EPYC).", "r²SCAN response to a field in VASP, 4 runs (98 to 101 atoms): 986 to 2,125 s each on 16 vCPUs (AMD EPYC, Intel Xeon).", "r²SCAN+rVV10 force constants in VASP, 4 runs (98 to 101 atoms): 463 to 660 s each on 16 vCPUs (AMD EPYC, Intel Xeon).", "r²SCAN+rVV10 elastic constants in VASP, 6 runs (98 to 101 atoms): 767 to 1,673 s each on 16 vCPUs (AMD EPYC, Intel Xeon).", "HSE06 levels in VASP, 4 runs (98 to 101 atoms): 127 to 193 s each on 16 vCPUs (AMD EPYC, Intel Xeon).", "r²SCAN optical spectrum in VASP, 4 runs (98 to 101 atoms): 477 to 754 s each on 16 vCPUs (AMD EPYC).", "r²SCAN response to a field in VASP (again, by damped steps, as the Born charges had missed their sum rule) (98 atoms): 1,098 s on 16 vCPUs (Intel Xeon)."]}